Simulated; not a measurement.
{"formula": "Y3RuRh2", "space_group": "P4/mmm", "property": "orbital make-up of the electronic states", "method": {"name": "r²SCAN, with Löwdin's projections of the states", "program": "our DFT code", "known_error": "In our tests on 61 crystals, our DFT code and VASP agreed within 0.05 eV on a centre and 1 point on a share nine times in ten, but another choice of orbitals often changes a share by 10 to 60% of itself, and typically moves a centre by 0.1 eV, or by 0.3 for an early metal's d and 0.7 for a metal's p."}, "notes": ["Our DFT code projects the states on free atoms' orbitals, made orthogonal by Löwdin's method, and our own script averages over energy, so counts and shares are approximate.", "A shell's centre is the mean energy of the middle 80% of its filled states, over all its element's atoms, and its marks are the means around their 10% and 90% points. Its count includes its share of the bonds, so a formally empty shell has one too.", "Energies are from the Fermi level, and states are counted down to −12 eV, or −17 for Y 4d. A shell may have gaps between its marks, so its centre is a mean and needn't be a level. Weight in a distant band can pull a mark far out, and the centre too.", "Densities of states are of both spins, and are converged to about 5%, except beside narrow peaks and in dips. Those at the Fermi level are averaged over about 0.1 eV, so beside a steep edge they take in its tail.", "The rest of the states lies in shells that aren't named, such as most elements' outer s, or in no orbital, as between the atoms. Most metals' empty p shells aren't projected on, so their neighbours' counts and shares take in part of that weight.", "The d shell of Y is wide enough to take in part of the neighbours' states, so its weight in the filled states and at the Fermi level can be too high."], "structure": {"cell": {"a": 3.41, "c": 10.202}, "sites": [["Y", "1a", 0, 0, 0], ["Y", "2g", 0, 0, 0.3365], ["Ru", "1d", 0.5, 0.5, 0.5], ["Rh", "2h", 0.5, 0.5, 0.1647]], "relaxed_in": "r²SCAN", "starting_structure": "a calculated one from the Alexandria database"}, "values": {"filled_shells": {"Y 4d": {"electrons_per_atom": 2.0, "centre_eV": -2.16, "lower_mark_eV": -3.4, "upper_mark_eV": -0.6}, "Ru 4d": {"electrons_per_atom": 7.5, "centre_eV": -1.48, "lower_mark_eV": -2.7, "upper_mark_eV": -0.7}, "Rh 4d": {"electrons_per_atom": 8.4, "centre_eV": -2.29, "lower_mark_eV": -3.3, "upper_mark_eV": -1.2}}, "states_at_the_fermi_level_per_eV_per_atom": 0.38, "mean_states_per_eV_per_atom_in_ranges_from_the_fermi_level": {"−1.5 to 0 eV": 1.02, "−0.3 to 0 eV": 0.49, "0 to 0.3 eV": 0.34, "0 to 1.5 eV": 0.47}, "shares_at_the_fermi_level_percent": {"Y 4d": 38, "Rh 4d": 24, "Ru 4d": 13, "the rest": 25}, "states_at_the_fermi_level_per_eV_per_atom_of_its_element": {"Y 4d": 0.29, "Ru 4d": 0.29, "Rh 4d": 0.27}}, "ground_state": {"method": "r²SCAN", "program": "our DFT code", "energy_above_hull_meV_per_atom": 0, "magnetic_order": "none"}, "notes_on_the_results": {"notes": ["Within 1.5 eV of the Fermi level the density of states, per eV and atom and averaged over about 0.1 eV, is highest (1.57) at −1.20 eV. Within 1.5 eV of the Fermi level it is lowest (0.29) at +0.35 eV."]}, "run_times": {"this_property": ["Our DFT code, r²SCAN single point with density of states (6 atoms, 400 k-points, 2,527-point k-mesh for the density of states): 32 s on 4 vCPUs (AMD EPYC)."]}}